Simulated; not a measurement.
{"formula": "BaNiCu", "space_group": "P2_1/m", "property": "magnetic moments under pressure", "method": {"name": "r²SCAN+rVV10, from cells of slightly less and more volume with the shape and atoms relaxed, at 0 K", "program": "dft", "known_error": "In our tests of r²SCAN on three strongly magnetic metals, the net moment's fall with pressure was within 12% of the measured one in two of them, but three times too small in YFe₂, and in 29 crystals whose d ln m/d ln V was 1 or more, another meta-GGA found no magnetic order in half, and typically differed by a factor of two in the rest."}, "notes": ["Its molecules, chains or layers are only weakly bound to one another, so the modulus, and any slope per GPa, is rough."], "caution": "The crystal's structure or ground state is in some doubt; see the notes after the results.", "values": {"log_moment_slope_with_log_volume": -0.18, "hydrostatic_bulk_modulus_GPa": 20.8}, "structure": {"cell": {"a": 4.625, "b": 4.089, "c": 8.96, "beta": 93.55}, "sites": [["Ba", "2e", 0.2311, 0.25, 0.2774], ["Ni", "2e", 0.8742, 0.25, 0.9966], ["Cu", "2e", 0.3706, 0.25, 0.9434]], "relaxed_in": "r²SCAN+rVV10", "starting_structure": "a calculated one from the Alexandria database"}, "ground_state": {"method": "r²SCAN+rVV10", "program": "dft", "energy_above_hull_meV_per_atom": 70, "magnetic_order": "antiferromagnetic"}, "notes_on_the_results": {"notes": ["With 2% less and more volume (steps of 0.02 in ln V), and the shape and atoms relaxed, in the same magnetic order, the pressure changes by +0.44 and −0.40 GPa, which is a bulk modulus of 20.8 GPa. Each 1% of volume changes a by 0.14%, b by 0.15% and c by 0.71%, and the angles too.", "The integral of the spin density's size, which is 0.22 μB per atom, changes by +0.11% when squeezed and by −0.60% when stretched, so d ln m/d ln V is −0.18.", "The remaining notes are on the crystal's structure and ground state.", "DFT often gives a metal weak moments that the real one lacks, so this one's may not be real."]}, "run_times": {"this_property": ["r²SCAN+rVV10 relaxation in a fixed cell, 7 runs (12 atoms, 252 k-points, spin-polarised): from 37 s (3 steps) to 75 s (2 steps) on 16 vCPUs, summing to 5.9 min."]}}